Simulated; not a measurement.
{"material": "amorphous Si₀.₆Al₀.₄O₀.₇₂N₀.₇₂ on GaN", "family": "amorphous insulators on GaN and silicon carbide", "design": {"channel": "GaN", "host": "Si", "guest": "Al", "share": 0.4, "nitrogen": 0.5}, "what": "one periodic stack of amorphous Si₀.₆Al₀.₄O₀.₇₂N₀.₇₂ and GaN(0001), with two interfaces", "formula": "Al22Ga120H18N164O44Si34", "method": "Quenched from the melt with the learned potential PET-MAD, and partly relaxed in r²SCAN with the channel's inner planes held. The barriers use this stack's line-up, HSE06 edges for the channel, and dielectric-dependent PBE0 edges for the vibrating glass. The channel is two mirrored halves, whose backs are capped with hydrogen and face each other across a gap.", "check_against_measurements": {"summary": "Barriers for holes were compared with 18 photoemission values from three groups, mostly of simple oxides on GaN. A change of insulator within one group's values was 0.63 eV off, against 1.03 eV for predicting no change, but among the metal oxides alone it was hardly better than predicting no change. Barriers for electrons failed the same check (1.6 eV off, no better than no change), and oxynitrides, the interface's own dipole and the other properties are unchecked.", "properties": {"barrier for holes": {"bar": "missed, with an error in a change of 0.63 eV, where 0.5 was allowed and predicting no change gives 1.03", "least_change_taken_as_resolved": "0.65 eV"}}, "failed": {"barrier for electrons": "an error in a change of 1.63 eV, against a bar of 0.50 and 1.60 for predicting no change"}}, "known_limit": "Against 12 measured cases on GaN and SiC, ten of this method's conduction edges were within about 0.8 eV, as often high as low. MgO's was about 3 eV too low, and that of an oxide of Al and Ti 1.5 eV too high. So a change in the barrier for electrons between insulators was no better than predicting none.", "caveats": ["By our own rule, a cell is partly crystallised if its cations' strongest Bragg peak is over half a perfect crystal's. Glassy ones have 0.15 to 0.4 of it, and some lie between.", "The hybrid's gaps of these glasses can miss those of real films by about 2 eV either way. Silica's is 9.9 eV against a measured 8.9 (Afanas'ev and Stesmans, 2000), and MgO's barriers on GaN are 2.3 eV for holes and 0.1 for electrons, against a measured 1.2 and 2.8 (Supardan and colleagues, 2019)."], "against_photoemission": "This very pair wasn't compared. In the check's SiO₂ on GaN, the barrier for holes is within 0.1 eV of the median of 2 series of measurements (whose values span 1.2 eV). In the check's Si₃N₄ on GaN, the barrier for holes is 0.53 eV above one group's measured value. Nitrogen moves the valence edge, and this design may miss by another amount.", "quench_ps": 13.8, "partly_crystallised": false, "strongest_bragg_peak_of_the_cations": 0.244, "barriers_ev": {"electrons": 2.997, "holes": -0.313}, "r2scan_gap_at_one_k_point_ev": 0.574, "largest_force_left_ev_angstrom": 0.056, "structure_from_learned_potential": {"lattice_angstrom": [[9.567, 5.524, 0.0], [-9.567, 5.524, 0.0], [0.0, 0.0, 47.376]], "sites_fractional": [["Ga", 0.9929, 0.4962, 0.5951], ["Ga", 0.1686, 0.8226, 0.5952], ["Ga", 0.0078, 0.9943, 0.5933], ["Ga", 0.1653, 0.329, 0.589], ["Ga", 0.338, 0.6671, 0.591], ["Ga", 0.3346, 0.1631, 0.5897], ["Ga", 0.5032, 0.4991, 0.5889], ["Ga", 0.6688, 0.8332, 0.5913], ["Ga", 0.5047, 0.0, 0.5935], ["Ga", 0.6668, 0.3308, 0.5859], ["Ga", 0.8322, 0.663, 0.591], ["Ga", 0.8321, 0.1598, 0.5913], ["N", 0.1651, 0.6571, 0.5796], ["N", 0.3325, 0.9936, 0.58], ["N", 0.1664, 0.1644, 0.5785], ["N", 0.3318, 0.4959, 0.5789], ["N", 0.5033, 0.8332, 0.5775], ["N", 0.4971, 0.3305, 0.5763], ["N", 0.6682, 0.6678, 0.5778], ["N", 0.841, 0.9948, 0.579], ["N", 0.6677, 0.163, 0.5774], ["N", 0.8358, 0.4994, 0.5767], ["N", 0.0044, 0.8276, 0.5798], ["N", 0.9993, 0.3318, 0.5807], ["Ga", 0.1658, 0.6655, 0.5381], ["Ga", 0.3332, 0.9976, 0.538], ["Ga", 0.166, 0.1656, 0.5367], ["Ga", 0.3333, 0.5004, 0.5367], ["Ga", 0.5008, 0.8339, 0.5369], ["Ga", 0.4991, 0.3329, 0.5357], ["Ga", 0.6678, 0.6679, 0.5367], ["Ga", 0.8346, 0.9987, 0.5375], ["Ga", 0.6661, 0.1645, 0.5365], ["Ga", 0.8351, 0.5012, 0.5363], ["Ga", 0.0013, 0.8327, 0.538], ["Ga", 0.999, 0.334, 0.5376], ["N", 0.0, 0.5, 0.5239], ["N", 0.1667, 0.8333, 0.5239], ["N", 0.0, 0.0, 0.5239], ["N", 0.1667, 0.3333, 0.5239], ["N", 0.3333, 0.6667, 0.5239], ["N", 0.3333, 0.1667, 0.5239], ["N", 0.5, 0.5, 0.5239], ["N", 0.6667, 0.8333, 0.5239], ["N", 0.5, 0.0, 0.5239], ["N", 0.6667, 0.3333, 0.5239], ["N", 0.8333, 0.6667, 0.5239], ["N", 0.8333, 0.1667, 0.5239], ["Ga", 0.0, 0.5, 0.4826], ["Ga", 0.1667, 0.8333, 0.4826], ["Ga", 0.0, 0.0, 0.4826], ["Ga", 0.1667, 0.3333, 0.4826], ["Ga", 0.3333, 0.6667, 0.4826], ["Ga", 0.3333, 0.1667, 0.4826], ["Ga", 0.5, 0.5, 0.4826], ["Ga", 0.6667, 0.8333, 0.4826], ["Ga", 0.5, 0.0, 0.4826], ["Ga", 0.6667, 0.3333, 0.4826], ["Ga", 0.8333, 0.6667, 0.4826], ["Ga", 0.8333, 0.1667, 0.4826], ["N", 0.1667, 0.6667, 0.4691], ["N", 0.3333, 1.0, 0.4691], ["N", 0.1667, 0.1667, 0.4691], ["N", 0.3333, 0.5, 0.4691], ["N", 0.5, 0.8333, 0.4691], ["N", 0.5, 0.3333, 0.4691], ["N", 0.6667, 0.6667, 0.4691], ["N", 0.8333, 1.0, 0.4691], ["N", 0.6667, 0.1667, 0.4691], ["N", 0.8333, 0.5, 0.4691], ["N", 0.0, 0.8333, 0.4691], ["N", 1.0, 0.3333, 0.4691], ["Ga", 0.1667, 0.6667, 0.4278], ["Ga", 0.3333, 1.0, 0.4278], ["Ga", 0.1667, 0.1667, 0.4278], ["Ga", 0.3333, 0.5, 0.4278], ["Ga", 0.5, 0.8333, 0.4278], ["Ga", 0.5, 0.3333, 0.4278], ["Ga", 0.6667, 0.6667, 0.4278], ["Ga", 0.8333, 1.0, 0.4278], ["Ga", 0.6667, 0.1667, 0.4278], ["Ga", 0.8333, 0.5, 0.4278], ["Ga", 0.0, 0.8333, 0.4278], ["Ga", 1.0, 0.3333, 0.4278], ["N", 0.0, 0.5, 0.4143], ["N", 0.1667, 0.8333, 0.4143], ["N", 0.0, 0.0, 0.4143], ["N", 0.1667, 0.3333, 0.4143], ["N", 0.3333, 0.6667, 0.4143], ["N", 0.3333, 0.1667, 0.4143], ["N", 0.5, 0.5, 0.4143], ["N", 0.6667, 0.8333, 0.4143], ["N", 0.5, 0.0, 0.4143], ["N", 0.6667, 0.3333, 0.4143], ["N", 0.8333, 0.6667, 0.4143], ["N", 0.8333, 0.1667, 0.4143], ["Ga", 0.0, 0.5, 0.373], ["Ga", 0.1667, 0.8333, 0.373], ["Ga", 0.0, 0.0, 0.373], ["Ga", 0.1667, 0.3333, 0.373], ["Ga", 0.3333, 0.6667, 0.373], ["Ga", 0.3333, 0.1667, 0.373], ["Ga", 0.5, 0.5, 0.373], ["Ga", 0.6667, 0.8333, 0.373], ["Ga", 0.5, 0.0, 0.373], ["Ga", 0.6667, 0.3333, 0.373], ["Ga", 0.8333, 0.6667, 0.373], ["Ga", 0.8333, 0.1667, 0.373], ["N", 0.1667, 0.6667, 0.3594], ["N", 0.3333, 1.0, 0.3594], ["N", 0.1667, 0.1667, 0.3594], ["N", 0.3333, 0.5, 0.3594], ["N", 0.5, 0.8333, 0.3594], ["N", 0.5, 0.3333, 0.3594], ["N", 0.6667, 0.6667, 0.3594], ["N", 0.8333, 1.0, 0.3594], ["N", 0.6667, 0.1667, 0.3594], ["N", 0.8333, 0.5, 0.3594], ["N", 0.0, 0.8333, 0.3594], ["N", 1.0, 0.3333, 0.3594], ["H", 0.3333, 1.0, 0.3379], ["H", 0.1667, 0.1667, 0.3379], ["H", 0.3333, 0.5, 0.3379], ["H", 0.5, 0.8333, 0.3379], ["H", 0.6667, 0.6667, 0.3379], ["H", 0.6667, 0.1667, 0.3379], ["H", 0.8333, 0.5, 0.3379], ["H", 0.0, 0.8333, 0.3379], ["H", 1.0, 0.3333, 0.3379], ["Ga", 0.0042, 0.5018, 0.9968], ["Ga", 0.167, 0.8381, 0.0022], ["Ga", 0.0031, 0.0022, 0.0006], ["Ga", 0.1705, 0.3346, 0.0004], ["Ga", 0.3358, 0.6766, 0.998], ["Ga", 0.3415, 0.1764, 0.001], ["Ga", 0.5018, 0.5197, 0.9965], ["Ga", 0.6713, 0.8428, 0.002], ["Ga", 0.5062, 0.011, 0.0002], ["Ga", 0.668, 0.3433, 0.001], ["Ga", 0.8345, 0.6719, 0.0014], ["Ga", 0.837, 0.1705, 0.0011], ["N", 0.1671, 0.6693, 0.0118], ["N", 0.336, 0.0047, 0.0137], ["N", 0.1703, 0.1694, 0.0141], ["N", 0.3319, 0.5069, 0.0118], ["N", 0.4997, 0.8403, 0.0139], ["N", 0.5017, 0.349, 0.0134], ["N", 0.6678, 0.6726, 0.0137], ["N", 0.8399, 0.0051, 0.015], ["N", 0.6704, 0.1747, 0.0136], ["N", 0.8398, 0.5049, 0.0135], ["N", 0.0017, 0.8364, 0.0149], ["N", 0.0046, 0.3389, 0.013], ["Ga", 0.1665, 0.6657, 0.0542], ["Ga", 0.3341, 0.0008, 0.0551], ["Ga", 0.167, 0.1667, 0.0551], ["Ga", 0.3339, 0.501, 0.0541], ["Ga", 0.4995, 0.834, 0.0549], ["Ga", 0.5003, 0.3363, 0.0546], ["Ga", 0.666, 0.6663, 0.0548], ["Ga", 0.8344, 0.0004, 0.0555], ["Ga", 0.6671, 0.1675, 0.055], ["Ga", 0.8348, 0.5005, 0.0546], ["Ga", 0.9998, 0.8337, 0.0556], ["Ga", 0.0008, 0.3346, 0.0546], ["N", 0.0, 0.5, 0.0683], ["N", 0.1667, 0.8333, 0.0683], ["N", 0.0, 0.0, 0.0683], ["N", 0.1667, 0.3333, 0.0683], ["N", 0.3333, 0.6667, 0.0683], ["N", 0.3333, 0.1667, 0.0683], ["N", 0.5, 0.5, 0.0683], ["N", 0.6667, 0.8333, 0.0683], ["N", 0.5, 0.0, 0.0683], ["N", 0.6667, 0.3333, 0.0683], ["N", 0.8333, 0.6667, 0.0683], ["N", 0.8333, 0.1667, 0.0683], ["Ga", 0.0, 0.5, 0.1096], ["Ga", 0.1667, 0.8333, 0.1096], ["Ga", 0.0, 0.0, 0.1096], ["Ga", 0.1667, 0.3333, 0.1096], ["Ga", 0.3333, 0.6667, 0.1096], ["Ga", 0.3333, 0.1667, 0.1096], ["Ga", 0.5, 0.5, 0.1096], ["Ga", 0.6667, 0.8333, 0.1096], ["Ga", 0.5, 0.0, 0.1096], ["Ga", 0.6667, 0.3333, 0.1096], ["Ga", 0.8333, 0.6667, 0.1096], ["Ga", 0.8333, 0.1667, 0.1096], ["N", 0.1667, 0.6667, 0.1232], ["N", 0.3333, 1.0, 0.1232], ["N", 0.1667, 0.1667, 0.1232], ["N", 0.3333, 0.5, 0.1232], ["N", 0.5, 0.8333, 0.1232], ["N", 0.5, 0.3333, 0.1232], ["N", 0.6667, 0.6667, 0.1232], ["N", 0.8333, 1.0, 0.1232], ["N", 0.6667, 0.1667, 0.1232], ["N", 0.8333, 0.5, 0.1232], ["N", 0.0, 0.8333, 0.1232], ["N", 1.0, 0.3333, 0.1232], ["Ga", 0.1667, 0.6667, 0.1645], ["Ga", 0.3333, 1.0, 0.1645], ["Ga", 0.1667, 0.1667, 0.1645], ["Ga", 0.3333, 0.5, 0.1645], ["Ga", 0.5, 0.8333, 0.1645], ["Ga", 0.5, 0.3333, 0.1645], ["Ga", 0.6667, 0.6667, 0.1645], ["Ga", 0.8333, 1.0, 0.1645], ["Ga", 0.6667, 0.1667, 0.1645], ["Ga", 0.8333, 0.5, 0.1645], ["Ga", 0.0, 0.8333, 0.1645], ["Ga", 1.0, 0.3333, 0.1645], ["N", 0.0, 0.5, 0.178], ["N", 0.1667, 0.8333, 0.178], ["N", 0.0, 0.0, 0.178], ["N", 0.1667, 0.3333, 0.178], ["N", 0.3333, 0.6667, 0.178], ["N", 0.3333, 0.1667, 0.178], ["N", 0.5, 0.5, 0.178], ["N", 0.6667, 0.8333, 0.178], ["N", 0.5, 0.0, 0.178], ["N", 0.6667, 0.3333, 0.178], ["N", 0.8333, 0.6667, 0.178], ["N", 0.8333, 0.1667, 0.178], ["Ga", 0.0, 0.5, 0.2193], ["Ga", 0.1667, 0.8333, 0.2193], ["Ga", 0.0, 0.0, 0.2193], ["Ga", 0.1667, 0.3333, 0.2193], ["Ga", 0.3333, 0.6667, 0.2193], ["Ga", 0.3333, 0.1667, 0.2193], ["Ga", 0.5, 0.5, 0.2193], ["Ga", 0.6667, 0.8333, 0.2193], ["Ga", 0.5, 0.0, 0.2193], ["Ga", 0.6667, 0.3333, 0.2193], ["Ga", 0.8333, 0.6667, 0.2193], ["Ga", 0.8333, 0.1667, 0.2193], ["N", 0.1667, 0.6667, 0.2328], ["N", 0.3333, 1.0, 0.2328], ["N", 0.1667, 0.1667, 0.2328], ["N", 0.3333, 0.5, 0.2328], ["N", 0.5, 0.8333, 0.2328], ["N", 0.5, 0.3333, 0.2328], ["N", 0.6667, 0.6667, 0.2328], ["N", 0.8333, 1.0, 0.2328], ["N", 0.6667, 0.1667, 0.2328], ["N", 0.8333, 0.5, 0.2328], ["N", 0.0, 0.8333, 0.2328], ["N", 1.0, 0.3333, 0.2328], ["H", 0.3333, 1.0, 0.2543], ["H", 0.1667, 0.1667, 0.2543], ["H", 0.3333, 0.5, 0.2543], ["H", 0.5, 0.8333, 0.2543], ["H", 0.6667, 0.6667, 0.2543], ["H", 0.6667, 0.1667, 0.2543], ["H", 0.8333, 0.5, 0.2543], ["H", 0.0, 0.8333, 0.2543], ["H", 1.0, 0.3333, 0.2543], ["O", 0.2776, 0.5831, 0.8759], ["O", 0.245, 0.5888, 0.779], ["N", 0.7881, 0.09, 0.7326], ["O", 0.157, 0.8275, 0.9605], ["O", 0.3993, 0.3208, 0.6713], ["Si", 0.5082, 0.2121, 0.9471], ["O", 0.5183, 0.0682, 0.8629], ["O", 0.1238, 0.4774, 0.9606], ["N", 0.3318, 0.1193, 0.8645], ["N", 0.182, 0.0366, 0.677], ["O", 0.808, 0.1163, 0.6283], ["Si", 0.186, 0.0313, 0.7124], ["Si", 0.0867, 0.8709, 0.7517], ["N", 0.6497, 0.3597, 0.9614], ["N", 0.9888, 0.6933, 0.7534], ["Si", 0.6688, 0.7198, 0.7842], ["O", 0.5224, 0.2262, 0.8161], ["Al", 0.9982, 0.7131, 0.837], ["Si", 0.8265, 0.6718, 0.8956], ["Si", 0.221, 0.2944, 0.7359], ["N", 0.8326, 0.9982, 0.9146], ["O", 0.5986, 0.4073, 0.8658], ["O", 0.6555, 0.8324, 0.633], ["N", 0.1832, 0.7902, 0.6358], ["O", 0.5231, 0.4262, 0.7151], ["Si", 0.5178, 0.7436, 0.9468], ["Si", 0.1891, 0.1405, 0.9499], ["Al", 0.0924, 0.867, 0.6577], ["Si", 0.8512, 0.3453, 0.7808], ["Si", 0.0558, 0.5192, 0.9331], ["O", 0.0148, 0.9453, 0.7277], ["O", 0.8133, 0.6425, 0.6297], ["Al", 0.3608, 0.6048, 0.8109], ["Al", 0.959, 0.6358, 0.7142], ["N", 0.6964, 0.6746, 0.8162], ["O", 0.0067, 0.4927, 0.8652], ["Si", 0.806, 0.5614, 0.7585], ["O", 0.5317, 0.7901, 0.9141], ["O", 0.9302, 0.3309, 0.808], ["O", 0.7025, 0.0134, 0.6766], ["Si", 0.6435, 0.109, 0.7419], ["Al", 0.9084, 0.0248, 0.7463], ["N", 0.0117, 0.6981, 0.6785], ["N", 0.0587, 0.2059, 0.7483], ["N", 0.2353, 0.3751, 0.7036], ["O", 0.7015, 0.7057, 0.8977], ["N", 0.9973, 0.1232, 0.819], ["O", 0.658, 0.3617, 0.6238], ["Si", 0.924, 0.3399, 0.8814], ["O", 0.0819, 0.998, 0.6302], ["Si", 0.428, 0.0864, 0.8895], ["O", 0.2734, 0.1808, 0.728], ["Si", 0.7945, 0.4955, 0.6416], ["Al", 0.6602, 0.3674, 0.7046], ["Si", 0.7854, 0.5112, 0.9477], ["N", 0.849, 0.6807, 0.9611], ["N", 0.1655, 0.7654, 0.8608], ["Al", 0.8156, 0.7978, 0.8419], ["N", 0.3498, 0.1836, 0.9604], ["N", 0.5317, 0.2285, 0.9111], ["Al", 0.2218, 0.1769, 0.8787], ["N", 0.6748, 0.606, 0.7591], ["Si", 0.4034, 0.4361, 0.6931], ["Si", 0.6706, 0.9935, 0.6432], ["Si", 0.2971, 0.4674, 0.8579], ["N", 0.7729, 0.9215, 0.8579], ["N", 0.845, 0.6639, 0.8604], ["Si", 0.6092, 0.2931, 0.7872], ["Si", 0.7899, 0.0112, 0.9471], ["Al", 0.3385, 0.89, 0.9448], ["N", 0.9885, 0.8178, 0.9117], ["O", 0.3648, 0.7449, 0.8278], ["O", 0.3786, 0.6879, 0.6297], ["O", 0.8284, 0.891, 0.7753], ["O", 0.1669, 0.1253, 0.9157], ["Al", 0.0867, 0.593, 0.777], ["Al", 0.1063, 0.3538, 0.6755], ["Si", 0.7746, 0.1491, 0.698], ["Si", 0.079, 0.6209, 0.6565], ["N", 0.7936, 0.5005, 0.7251], ["N", 0.1332, 0.6583, 0.9121], ["Al", 0.3648, 0.8329, 0.6462], ["N", 0.7714, 0.5132, 0.9121], ["N", 0.6848, 0.2017, 0.7729], ["Si", 0.3217, 0.6369, 0.6922], ["Al", 0.688, 0.8563, 0.8933], ["O", 0.9307, 0.505, 0.9558], ["Al", 0.9873, 0.9897, 0.9072], ["N", 0.2053, 0.4282, 0.8269], ["O", 0.4864, 0.5958, 0.9609], ["O", 0.0407, 0.0541, 0.8721], ["N", 0.36, 0.4456, 0.7525], ["Si", 0.3672, 0.6089, 0.7566], ["Si", 0.5199, 0.4579, 0.7504], ["Al", 0.5132, 0.3584, 0.6434], ["Si", 0.6656, 0.3654, 0.8918], ["O", 0.5128, 0.3205, 0.765], ["Si", 0.2526, 0.7943, 0.8273], ["O", 0.7624, 0.3019, 0.8812], ["Si", 0.1527, 0.6166, 0.8778], ["N", 0.6552, 0.1992, 0.7097], ["N", 0.5193, 0.9861, 0.6328], ["Al", 0.5112, 0.6576, 0.6449], ["N", 0.9755, 0.4274, 0.756], ["N", 0.325, 0.9534, 0.9109], ["N", 0.9485, 0.4971, 0.6348], ["N", 0.0363, 0.9858, 0.9602], ["N", 0.452, 0.6007, 0.6807], ["O", 0.3701, 0.81, 0.6835], ["O", 0.3785, 0.7603, 0.9591], ["N", 0.8625, 0.1654, 0.9622], ["Si", 0.9211, 0.074, 0.8528], ["Al", 0.3561, 0.8565, 0.7224], ["Si", 0.0023, 0.8203, 0.9497], ["O", 0.2764, 0.3487, 0.8792], ["O", 0.1456, 0.2597, 0.6469], ["N", 0.1711, 0.55, 0.6714], ["O", 0.1172, 0.9742, 0.7773], ["N", 0.3264, 0.6736, 0.7274], ["N", 0.2168, 0.9058, 0.727], ["N", 0.6642, 0.8729, 0.9632], ["Al", 0.1569, 0.8257, 0.8975], ["O", 0.158, 0.266, 0.9601], ["Al", 0.0247, 0.2948, 0.9462], ["O", 0.9823, 0.8637, 0.8258], ["Si", 0.4276, 0.0979, 0.8385], ["N", 0.9978, 0.3681, 0.9142], ["Si", 0.2032, 0.1488, 0.6496], ["Al", 0.6169, 0.5452, 0.8451], ["N", 0.5026, 0.6908, 0.7801], ["O", 0.3322, 0.9612, 0.8192], ["Si", 0.0361, 0.2949, 0.826], ["O", 0.4965, 0.9679, 0.7423], ["N", 0.9398, 0.2775, 0.6932], ["O", 0.5127, 0.5113, 0.6284], ["O", 0.4904, 0.0522, 0.9599], ["Al", 0.967, 0.2907, 0.7331], ["O", 0.6853, 0.4383, 0.6692], ["N", 0.1013, 0.6929, 0.8084], ["O", 0.4551, 0.5487, 0.8434], ["N", 0.774, 0.4494, 0.7873], ["N", 0.9544, 0.2389, 0.8593], ["Al", 0.9993, 0.9828, 0.8002], ["O", 0.348, 0.2007, 0.6284]]}, "structure_after_r2scan": {"lattice_angstrom": [[9.567, 5.524, 0.0], [-9.567, 5.524, 0.0], [0.0, 0.0, 47.376]], "sites_fractional": [["Ga", 0.991, 0.4942, 0.5954], ["Ga", 0.1671, 0.8223, 0.5953], ["Ga", 0.0088, 0.9947, 0.5935], ["Ga", 0.1639, 0.3221, 0.5966], ["Ga", 0.3355, 0.6641, 0.5913], ["Ga", 0.3335, 0.1615, 0.5892], ["Ga", 0.5005, 0.4978, 0.5892], ["Ga", 0.6679, 0.832, 0.5917], ["Ga", 0.5033, 0.9983, 0.5934], ["Ga", 0.6659, 0.3296, 0.586], ["Ga", 0.8303, 0.6618, 0.5911], ["Ga", 0.8322, 0.1594, 0.5919], ["N", 0.1636, 0.6566, 0.5798], ["N", 0.3318, 0.9921, 0.5796], ["N", 0.1664, 0.1649, 0.5787], ["N", 0.3271, 0.4911, 0.58], ["N", 0.5022, 0.8309, 0.5776], ["N", 0.4969, 0.3303, 0.5762], ["N", 0.6664, 0.6665, 0.5778], ["N", 0.84, 0.9936, 0.5792], ["N", 0.6675, 0.1621, 0.5775], ["N", 0.8347, 0.4984, 0.5767], ["N", 0.0027, 0.8264, 0.5797], ["N", 0.0014, 0.3303, 0.5819], ["Ga", 0.1655, 0.6653, 0.5384], ["Ga", 0.333, 0.9976, 0.538], ["Ga", 0.1658, 0.1672, 0.5376], ["Ga", 0.3309, 0.4981, 0.538], ["Ga", 0.5005, 0.8334, 0.5372], ["Ga", 0.4991, 0.3331, 0.5358], ["Ga", 0.6673, 0.6677, 0.5369], ["Ga", 0.8345, 0.9986, 0.5378], ["Ga", 0.6663, 0.1645, 0.5367], ["Ga", 0.8353, 0.5011, 0.5365], ["Ga", 0.0012, 0.8328, 0.5381], ["Ga", 0.0011, 0.334, 0.5389], ["N", 0.0, 0.5, 0.5239], ["N", 0.1667, 0.8333, 0.5239], ["N", 0.0, 0.0, 0.5239], ["N", 0.1667, 0.3333, 0.5239], ["N", 0.3333, 0.6667, 0.5239], ["N", 0.3333, 0.1667, 0.5239], ["N", 0.5, 0.5, 0.5239], ["N", 0.6667, 0.8333, 0.5239], ["N", 0.5, 0.0, 0.5239], ["N", 0.6667, 0.3333, 0.5239], ["N", 0.8333, 0.6667, 0.5239], ["N", 0.8333, 0.1667, 0.5239], ["Ga", 0.0, 0.5, 0.4826], ["Ga", 0.1667, 0.8333, 0.4826], ["Ga", 0.0, 0.0, 0.4826], ["Ga", 0.1667, 0.3333, 0.4826], ["Ga", 0.3333, 0.6667, 0.4826], ["Ga", 0.3333, 0.1667, 0.4826], ["Ga", 0.5, 0.5, 0.4826], ["Ga", 0.6667, 0.8333, 0.4826], ["Ga", 0.5, 0.0, 0.4826], ["Ga", 0.6667, 0.3333, 0.4826], ["Ga", 0.8333, 0.6667, 0.4826], ["Ga", 0.8333, 0.1667, 0.4826], ["N", 0.1667, 0.6667, 0.4691], ["N", 0.3333, 1.0, 0.4691], ["N", 0.1667, 0.1667, 0.4691], ["N", 0.3333, 0.5, 0.4691], ["N", 0.5, 0.8333, 0.4691], ["N", 0.5, 0.3333, 0.4691], ["N", 0.6667, 0.6667, 0.4691], ["N", 0.8333, 1.0, 0.4691], ["N", 0.6667, 0.1667, 0.4691], ["N", 0.8333, 0.5, 0.4691], ["N", 0.0, 0.8333, 0.4691], ["N", 1.0, 0.3333, 0.4691], ["Ga", 0.1667, 0.6667, 0.4278], ["Ga", 0.3333, 1.0, 0.4278], ["Ga", 0.1667, 0.1667, 0.4278], ["Ga", 0.3333, 0.5, 0.4278], ["Ga", 0.5, 0.8333, 0.4278], ["Ga", 0.5, 0.3333, 0.4278], ["Ga", 0.6667, 0.6667, 0.4278], ["Ga", 0.8333, 1.0, 0.4278], ["Ga", 0.6667, 0.1667, 0.4278], ["Ga", 0.8333, 0.5, 0.4278], ["Ga", 0.0, 0.8333, 0.4278], ["Ga", 1.0, 0.3333, 0.4278], ["N", 0.0, 0.5, 0.4143], ["N", 0.1667, 0.8333, 0.4143], ["N", 0.0, 0.0, 0.4143], ["N", 0.1667, 0.3333, 0.4143], ["N", 0.3333, 0.6667, 0.4143], ["N", 0.3333, 0.1667, 0.4143], ["N", 0.5, 0.5, 0.4143], ["N", 0.6667, 0.8333, 0.4143], ["N", 0.5, 0.0, 0.4143], ["N", 0.6667, 0.3333, 0.4143], ["N", 0.8333, 0.6667, 0.4143], ["N", 0.8333, 0.1667, 0.4143], ["Ga", 0.0, 0.5, 0.373], ["Ga", 0.1667, 0.8333, 0.373], ["Ga", 0.0, 0.0, 0.373], ["Ga", 0.1667, 0.3333, 0.373], ["Ga", 0.3333, 0.6667, 0.373], ["Ga", 0.3333, 0.1667, 0.373], ["Ga", 0.5, 0.5, 0.373], ["Ga", 0.6667, 0.8333, 0.373], ["Ga", 0.5, 0.0, 0.373], ["Ga", 0.6667, 0.3333, 0.373], ["Ga", 0.8333, 0.6667, 0.373], ["Ga", 0.8333, 0.1667, 0.373], ["N", 0.1667, 0.6667, 0.3594], ["N", 0.3333, 1.0, 0.3594], ["N", 0.1667, 0.1667, 0.3594], ["N", 0.3333, 0.5, 0.3594], ["N", 0.5, 0.8333, 0.3594], ["N", 0.5, 0.3333, 0.3594], ["N", 0.6667, 0.6667, 0.3594], ["N", 0.8333, 1.0, 0.3594], ["N", 0.6667, 0.1667, 0.3594], ["N", 0.8333, 0.5, 0.3594], ["N", 0.0, 0.8333, 0.3594], ["N", 1.0, 0.3333, 0.3594], ["H", 0.3333, 1.0, 0.3379], ["H", 0.1667, 0.1667, 0.3379], ["H", 0.3333, 0.5, 0.3379], ["H", 0.5, 0.8333, 0.3379], ["H", 0.6667, 0.6667, 0.3379], ["H", 0.6667, 0.1667, 0.3379], ["H", 0.8333, 0.5, 0.3379], ["H", 0.0, 0.8333, 0.3379], ["H", 1.0, 0.3333, 0.3379], ["Ga", 0.0043, 0.501, 0.9962], ["Ga", 0.1657, 0.8372, 0.0016], ["Ga", 0.0025, 0.0013, 0.0006], ["Ga", 0.1686, 0.3337, 0.0003], ["Ga", 0.3348, 0.6754, 0.9977], ["Ga", 0.3394, 0.1762, 0.0008], ["Ga", 0.5006, 0.5192, 0.9966], ["Ga", 0.6699, 0.8429, 0.0017], ["Ga", 0.504, 0.01, 0.9996], ["Ga", 0.6669, 0.3428, 0.0006], ["Ga", 0.8341, 0.6711, 0.0012], ["Ga", 0.8358, 0.1699, 0.0011], ["N", 0.1663, 0.669, 0.0118], ["N", 0.3345, 0.0043, 0.0135], ["N", 0.169, 0.1692, 0.0143], ["N", 0.3304, 0.5057, 0.012], ["N", 0.4983, 0.84, 0.0139], ["N", 0.5007, 0.3481, 0.0135], ["N", 0.6674, 0.6729, 0.0136], ["N", 0.8392, 0.0046, 0.015], ["N", 0.6685, 0.1736, 0.0134], ["N", 0.8393, 0.504, 0.0133], ["N", 0.0011, 0.8357, 0.015], ["N", 0.0038, 0.3384, 0.0132], ["Ga", 0.1663, 0.6657, 0.0539], ["Ga", 0.3338, 0.0006, 0.0548], ["Ga", 0.1668, 0.1668, 0.055], ["Ga", 0.3335, 0.5008, 0.0539], ["Ga", 0.4992, 0.8341, 0.0547], ["Ga", 0.5001, 0.3362, 0.0544], ["Ga", 0.666, 0.6665, 0.0546], ["Ga", 0.8344, 0.0003, 0.0554], ["Ga", 0.6666, 0.1673, 0.0547], ["Ga", 0.8348, 0.5003, 0.0543], ["Ga", 0.9998, 0.8336, 0.0555], ["Ga", 0.0007, 0.3347, 0.0544], ["N", 0.0, 0.5, 0.0683], ["N", 0.1667, 0.8333, 0.0683], ["N", 0.0, 0.0, 0.0683], ["N", 0.1667, 0.3333, 0.0683], ["N", 0.3333, 0.6667, 0.0683], ["N", 0.3333, 0.1667, 0.0683], ["N", 0.5, 0.5, 0.0683], ["N", 0.6667, 0.8333, 0.0683], ["N", 0.5, 0.0, 0.0683], ["N", 0.6667, 0.3333, 0.0683], ["N", 0.8333, 0.6667, 0.0683], ["N", 0.8333, 0.1667, 0.0683], ["Ga", 0.0, 0.5, 0.1096], ["Ga", 0.1667, 0.8333, 0.1096], ["Ga", 0.0, 0.0, 0.1096], ["Ga", 0.1667, 0.3333, 0.1096], ["Ga", 0.3333, 0.6667, 0.1096], ["Ga", 0.3333, 0.1667, 0.1096], ["Ga", 0.5, 0.5, 0.1096], ["Ga", 0.6667, 0.8333, 0.1096], ["Ga", 0.5, 0.0, 0.1096], ["Ga", 0.6667, 0.3333, 0.1096], ["Ga", 0.8333, 0.6667, 0.1096], ["Ga", 0.8333, 0.1667, 0.1096], ["N", 0.1667, 0.6667, 0.1232], ["N", 0.3333, 1.0, 0.1232], ["N", 0.1667, 0.1667, 0.1232], ["N", 0.3333, 0.5, 0.1232], ["N", 0.5, 0.8333, 0.1232], ["N", 0.5, 0.3333, 0.1232], ["N", 0.6667, 0.6667, 0.1232], ["N", 0.8333, 1.0, 0.1232], ["N", 0.6667, 0.1667, 0.1232], ["N", 0.8333, 0.5, 0.1232], ["N", 0.0, 0.8333, 0.1232], ["N", 1.0, 0.3333, 0.1232], ["Ga", 0.1667, 0.6667, 0.1645], ["Ga", 0.3333, 1.0, 0.1645], ["Ga", 0.1667, 0.1667, 0.1645], ["Ga", 0.3333, 0.5, 0.1645], ["Ga", 0.5, 0.8333, 0.1645], ["Ga", 0.5, 0.3333, 0.1645], ["Ga", 0.6667, 0.6667, 0.1645], ["Ga", 0.8333, 1.0, 0.1645], ["Ga", 0.6667, 0.1667, 0.1645], ["Ga", 0.8333, 0.5, 0.1645], ["Ga", 0.0, 0.8333, 0.1645], ["Ga", 1.0, 0.3333, 0.1645], ["N", 0.0, 0.5, 0.178], ["N", 0.1667, 0.8333, 0.178], ["N", 0.0, 0.0, 0.178], ["N", 0.1667, 0.3333, 0.178], ["N", 0.3333, 0.6667, 0.178], ["N", 0.3333, 0.1667, 0.178], ["N", 0.5, 0.5, 0.178], ["N", 0.6667, 0.8333, 0.178], ["N", 0.5, 0.0, 0.178], ["N", 0.6667, 0.3333, 0.178], ["N", 0.8333, 0.6667, 0.178], ["N", 0.8333, 0.1667, 0.178], ["Ga", 0.0, 0.5, 0.2193], ["Ga", 0.1667, 0.8333, 0.2193], ["Ga", 0.0, 0.0, 0.2193], ["Ga", 0.1667, 0.3333, 0.2193], ["Ga", 0.3333, 0.6667, 0.2193], ["Ga", 0.3333, 0.1667, 0.2193], ["Ga", 0.5, 0.5, 0.2193], ["Ga", 0.6667, 0.8333, 0.2193], ["Ga", 0.5, 0.0, 0.2193], ["Ga", 0.6667, 0.3333, 0.2193], ["Ga", 0.8333, 0.6667, 0.2193], ["Ga", 0.8333, 0.1667, 0.2193], ["N", 0.1667, 0.6667, 0.2328], ["N", 0.3333, 1.0, 0.2328], ["N", 0.1667, 0.1667, 0.2328], ["N", 0.3333, 0.5, 0.2328], ["N", 0.5, 0.8333, 0.2328], ["N", 0.5, 0.3333, 0.2328], ["N", 0.6667, 0.6667, 0.2328], ["N", 0.8333, 1.0, 0.2328], ["N", 0.6667, 0.1667, 0.2328], ["N", 0.8333, 0.5, 0.2328], ["N", 0.0, 0.8333, 0.2328], ["N", 1.0, 0.3333, 0.2328], ["H", 0.3333, 1.0, 0.2543], ["H", 0.1667, 0.1667, 0.2543], ["H", 0.3333, 0.5, 0.2543], ["H", 0.5, 0.8333, 0.2543], ["H", 0.6667, 0.6667, 0.2543], ["H", 0.6667, 0.1667, 0.2543], ["H", 0.8333, 0.5, 0.2543], ["H", 0.0, 0.8333, 0.2543], ["H", 1.0, 0.3333, 0.2543], ["O", 0.2702, 0.5821, 0.8755], ["O", 0.2333, 0.5852, 0.7785], ["N", 0.776, 0.0868, 0.7323], ["O", 0.1541, 0.8269, 0.9604], ["O", 0.3791, 0.3155, 0.6689], ["Si", 0.5035, 0.2129, 0.9466], ["O", 0.5102, 0.0688, 0.8623], ["O", 0.1193, 0.4779, 0.9608], ["N", 0.3237, 0.1196, 0.8642], ["N", 0.1769, 0.0443, 0.6767], ["O", 0.8052, 0.1139, 0.6287], ["Si", 0.1772, 0.0314, 0.7122], ["Si", 0.0752, 0.8687, 0.7509], ["N", 0.6455, 0.3606, 0.9613], ["N", 0.9756, 0.6914, 0.7524], ["Si", 0.656, 0.7132, 0.7832], ["O", 0.5097, 0.2248, 0.8153], ["Al", 0.987, 0.7129, 0.8364], ["Si", 0.8189, 0.6721, 0.8953], ["Si", 0.2069, 0.2896, 0.7348], ["N", 0.8292, 0.0017, 0.9144], ["O", 0.5946, 0.4037, 0.8651], ["O", 0.6505, 0.8302, 0.6333], ["N", 0.1796, 0.7937, 0.636], ["O", 0.5078, 0.4176, 0.7133], ["Si", 0.5144, 0.7468, 0.9467], ["Si", 0.1847, 0.1396, 0.9494], ["Al", 0.0893, 0.8756, 0.6571], ["Si", 0.84, 0.3428, 0.7809], ["Si", 0.0519, 0.5191, 0.9326], ["O", 0.0053, 0.9443, 0.7268], ["O", 0.8057, 0.6409, 0.6296], ["Al", 0.3491, 0.6023, 0.8103], ["Al", 0.9446, 0.6389, 0.7131], ["N", 0.6869, 0.6692, 0.815], ["O", 0.9983, 0.4913, 0.8654], ["Si", 0.7932, 0.5568, 0.7576], ["O", 0.527, 0.7948, 0.9143], ["O", 0.9195, 0.3297, 0.8083], ["O", 0.6928, 0.0087, 0.6767], ["Si", 0.6314, 0.1045, 0.7422], ["Al", 0.897, 0.0213, 0.7455], ["N", 0.0037, 0.7043, 0.6778], ["N", 0.0459, 0.2025, 0.7477], ["N", 0.2185, 0.3637, 0.7016], ["O", 0.7001, 0.7112, 0.9008], ["N", 0.9878, 0.1217, 0.8184], ["O", 0.6555, 0.3603, 0.6237], ["Si", 0.9194, 0.3382, 0.8812], ["O", 0.0837, 0.0034, 0.63], ["Si", 0.4209, 0.0876, 0.8889], ["O", 0.2633, 0.1789, 0.7283], ["Si", 0.7889, 0.4953, 0.6416], ["Al", 0.6491, 0.3623, 0.7044], ["Si", 0.7818, 0.5112, 0.9471], ["N", 0.8477, 0.6805, 0.9612], ["N", 0.1549, 0.7634, 0.8604], ["Al", 0.802, 0.7952, 0.8405], ["N", 0.3462, 0.1858, 0.9603], ["N", 0.5263, 0.2288, 0.9108], ["Al", 0.2136, 0.1779, 0.8781], ["N", 0.6605, 0.6001, 0.7579], ["Si", 0.3884, 0.4312, 0.6922], ["Si", 0.6661, 0.9917, 0.6432], ["Si", 0.2914, 0.4668, 0.8575], ["N", 0.765, 0.9192, 0.8579], ["N", 0.8304, 0.6621, 0.86], ["Si", 0.5973, 0.2904, 0.7863], ["Si", 0.7849, 0.0143, 0.9466], ["Al", 0.335, 0.8901, 0.9439], ["N", 0.9842, 0.8181, 0.9115], ["O", 0.3536, 0.7425, 0.8273], ["O", 0.373, 0.6877, 0.6301], ["O", 0.8176, 0.8876, 0.7743], ["O", 0.1592, 0.1243, 0.9154], ["Al", 0.0755, 0.5909, 0.7764], ["Al", 0.092, 0.3619, 0.6758], ["Si", 0.7614, 0.1453, 0.698], ["Si", 0.0728, 0.6272, 0.6564], ["N", 0.7826, 0.4983, 0.7239], ["N", 0.1291, 0.6589, 0.9119], ["Al", 0.3606, 0.8349, 0.6462], ["N", 0.7666, 0.5135, 0.9117], ["N", 0.6737, 0.1983, 0.7729], ["Si", 0.3156, 0.641, 0.692], ["Al", 0.683, 0.8573, 0.8933], ["O", 0.9257, 0.5031, 0.9553], ["Al", 0.9802, 0.9884, 0.9061], ["N", 0.1984, 0.4261, 0.8268], ["O", 0.4834, 0.601, 0.9619], ["O", 0.0337, 0.054, 0.8714], ["N", 0.3472, 0.4424, 0.7505], ["Si", 0.3559, 0.6056, 0.7562], ["Si", 0.5064, 0.4524, 0.7489], ["Al", 0.5108, 0.3576, 0.6432], ["Si", 0.6613, 0.3644, 0.8914], ["O", 0.5012, 0.316, 0.7636], ["Si", 0.241, 0.7915, 0.8266], ["O", 0.7574, 0.2975, 0.8827], ["Si", 0.1455, 0.6159, 0.8773], ["N", 0.6403, 0.1928, 0.7097], ["N", 0.5161, 0.986, 0.6326], ["Al", 0.5046, 0.6556, 0.645], ["N", 0.9634, 0.4244, 0.756], ["N", 0.319, 0.9554, 0.9107], ["N", 0.9441, 0.4994, 0.635], ["N", 0.036, 0.9852, 0.9607], ["N", 0.441, 0.5974, 0.6806], ["O", 0.3658, 0.8129, 0.6835], ["O", 0.3757, 0.7633, 0.9594], ["N", 0.8612, 0.1667, 0.9624], ["Si", 0.9132, 0.0723, 0.852], ["Al", 0.3451, 0.855, 0.7227], ["Si", 0.9997, 0.8204, 0.9491], ["O", 0.2676, 0.3491, 0.8796], ["O", 0.1535, 0.2733, 0.6395], ["N", 0.1627, 0.555, 0.6719], ["O", 0.1062, 0.9713, 0.7766], ["N", 0.3166, 0.6724, 0.7271], ["N", 0.207, 0.9053, 0.7264], ["N", 0.6606, 0.8766, 0.9633], ["Al", 0.1523, 0.8263, 0.8969], ["O", 0.1539, 0.2651, 0.9604], ["Al", 0.0226, 0.2948, 0.9457], ["O", 0.9704, 0.8626, 0.8254], ["Si", 0.4175, 0.0966, 0.8379], ["N", 0.9964, 0.3681, 0.914], ["Si", 0.2145, 0.1632, 0.6495], ["Al", 0.6117, 0.5407, 0.844], ["N", 0.4898, 0.6847, 0.78], ["O", 0.3217, 0.9591, 0.819], ["Si", 0.0277, 0.2935, 0.8253], ["O", 0.4845, 0.9636, 0.7431], ["N", 0.9259, 0.2757, 0.6929], ["O", 0.5088, 0.5104, 0.6287], ["O", 0.4859, 0.0536, 0.9598], ["Al", 0.9535, 0.2876, 0.7332], ["O", 0.6736, 0.4351, 0.6688], ["N", 0.0894, 0.6902, 0.808], ["O", 0.4501, 0.5466, 0.8438], ["N", 0.7614, 0.4466, 0.7868], ["N", 0.9477, 0.2371, 0.859], ["Al", 0.9883, 0.9806, 0.7993], ["O", 0.3533, 0.1979, 0.6278]]}, "definitions": "The barrier for holes is the channel's valence edge less the insulator's, and that for electrons is the insulator's conduction edge less the channel's. By our own rule, the glass's valence edge passes over one filled level for every 20 anions, which in oxides usually puts it 0.2 to 0.7 eV under the highest, and with nitrogen can put it further. Its conduction edge passes over up to as many empty levels that are spread over fewer than ten atoms.", "run_times": ["r²SCAN and HSE06 on the channel's crystal (4 atoms): 11 s on 16 vCPUs (Intel Xeon).", "melt, quench and vibrations of the glass with PET-MAD, 6 runs (122 atoms): 2,355 to 3,455 s each on 4 vCPUs (AMD EPYC).", "r²SCAN relaxation of the glass in the DFT code, 6 runs (122 atoms): 114 to 512 s each on 16 vCPUs (AMD EPYC, Intel Xeon).", "levels of the glass in the DFT code, once with HSE06 and twice with dielectric-dependent PBE0, 6 runs (122 atoms): 150 to 488 s each on 16 vCPUs (AMD EPYC, Intel Xeon).", "melt and quench of the insulator on the channel with PET-MAD, 10 runs (312 atoms): 882 to 1,394 s each on 16 vCPUs (AMD EPYC, Intel Xeon).", "r²SCAN relaxation of the stack in the DFT code, 10 runs (402 atoms): 335 to 996 s each on 16 vCPUs (AMD EPYC, Intel Xeon)."]}